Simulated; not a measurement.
{"formula": "CsRbRhF6", "space_group": "P3m1", "property": "altermagnetism and spin splitting", "method": {"name": "r²SCAN", "program": "dft", "known_error": "Its classing of a given order agreed with a second analysis for all 137 antiferromagnets in our tests, so it is as sure as the calculated order and structure."}, "notes": ["In the calculated order, spins are opposed in all of the Rh–Rh pairs at 4.91 Å and in none at 6.08 Å. The real crystal's pattern can be another.", "The remaining notes are on the crystal's structure and ground state.", "r²SCAN can choose the wrong magnetic order, or give one to a crystal that really has none."], "caution": "The crystal's structure or ground state is in some doubt; see the notes after the results.", "structure": {"cell": {"a": 6.077, "c": 4.911}, "sites": [["Cs", "1a", 0, 0, 0], ["Rb", "1b", "1/3", "2/3", 0.4211], ["Rh", "1c", "2/3", "1/3", 0.703], ["F", "3d", 0.5138, 0.4862, 0.9189], ["F", "3d", 0.8177, 0.1823, 0.4834]], "relaxed_in": "r²SCAN", "starting_structure": "a calculated one from the Alexandria database"}, "values": {"is_altermagnet": false, "largest_spin_moment_within_a_sphere_μB": 0.59}, "ground_state": {"method": "r²SCAN", "program": "dft", "energy_above_hull_meV_per_atom": 7, "magnetic_order": "antiferromagnetic"}, "notes_on_the_results": {"notes": ["It isn't an altermagnet, since a translation takes one spin's atoms to the other's, which makes the two spins' bands the same at every k-point. None of the orders that were searched is one.", "The remaining notes are on the crystal's structure and ground state.", "Without a U, the gap in r²SCAN of a compound with moments on an open d shell can be several times too narrow.", "The ground state leaves out spin–orbit coupling, which is strong on Rh, and can change or remove the moments, and with them the order and any gap."]}}